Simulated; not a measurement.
{"formula": "TiMnRuGe", "space_group": "I-4m2", "property": "optical response and colour of a metal", "method": {"name": "r²SCAN", "program": "dft", "known_error": "In our tests on 21 metals, its reflectance near 633 nm missed the measured one by 4 percentage points in the median, but by 19 to 28 in copper, TiN and AuAl₂, and in an earlier test by 38 in VN."}, "notes": ["The spectrum is that of independent particles, without local fields or spin–orbit coupling. The free electrons' damping isn't calculated, but taken as 0.1 eV. The transitions between bands are smeared by 0.1 eV, and their lifetimes, which would smooth peaks and dips, are left out.", "A reflectance is a flat surface's at normal incidence, and the colour is that of its mirror reflection in daylight. They and ε are means over polarisations. The film is free-standing and has that mean ε, and the sunlight is AM1.5G. The sphere is far smaller than the wavelength, and a value for a range is a mean over photon energy.", "These are the figures of the magnetic order that is given, and can change much with that order. The plasma energy and colour can be far off if the moments are false.", "The remaining notes are on the crystal's structure and ground state.", "r²SCAN can give a metal moments that are too large, or that the real one lacks, and can choose the wrong order."], "caution": "Some of these results are doubtful; see the notes after them.", "values": {"unscreened_plasma_energy_of_free_electrons_eV": null, "polarisation_of_plasmon_and_onset": "none, as they are those of the mean ε", "lowest_plasmon_eV": null, "interband_onset_eV": null, "reflectance_percent": {"450 nm": 51, "550 nm": 50, "633 nm": 52, "650 nm": 51}, "permittivity_at_633_nm": {"ε1": 12, "ε2": 23}, "interband_ε2": {"0.5 eV": 59, "0.75 eV": 41, "1 eV": 35, "1.25 eV": 29, "1.5 eV": 25, "2 eV": 23, "3 eV": 22, "5 eV": 12}, "colour_CIELAB": {"L*": 77, "a*": 0, "b*": -1, "C*": 1}, "sunlight_absorbed_by_an_opaque_piece_percent": 46, "daylight_through_a_10_nm_film_percent": 19, "width_of_hyperbolic_range_eV": 0.0, "absorption_of_a_small_sphere_in_water_um2_per_um3": {"400 to 700 nm": 9.3, "700 to 1350 nm": 4.0}, "mean_interband_ε2_from_800_to_2500_nm": 36}, "structure": {"cell": {"a": 4.039, "c": 6.879}, "sites": [["Ti", "2a", 0, 0, 0], ["Mn", "2c", 0, 0.5, 0.25], ["Ru", "2d", 0, 0.5, 0.75], ["Ge", "2b", 0, 0, 0.5]], "relaxed_in": "r²SCAN", "starting_structure": "a calculated one from the Open Quantum Materials Database"}, "ground_state": {"method": "r²SCAN", "program": "dft", "energy_above_hull_meV_per_atom": 150, "magnetic_order": "antiferromagnetic"}, "notes_on_the_results": {"notes": ["In this method it is a semimetal, whose few free carriers depend on how the Fermi level is smeared. Their plasma energy comes out about 1.4 eV (1.4 across c and 1.3 along c), which is too rough to count as a value, and the plasmon gets none either.", "The mean ε₂ of the transitions between bands is already over 1 at 0.3 eV, the lowest energy that is looked at, so no onset is given.", "At 633 nm, depending on the polarisation, it reflects 51% across c and 54% along c, a contrast of 3 points.", "The absorption of a small sphere of it in water has no strong, clear peak between 0.5 and 5 eV, but rises to 44 μm² per μm³ by 5 eV. The sphere's plasmon needs ε₁ near −3.5 and a small ε₂.", "From 3.67 eV to 3.92 eV, ε₁ is negative for one polarisation and positive for another, and that is the widest of several such stretches. But to count as hyperbolic it has to be larger in size than ε₂ in both, and no such range is 0.05 eV wide. Within that stretch it comes nearest at 3.84 eV, where ε is −2.5 + 18i across c and 2.8 + 19i along c.", "The remaining notes are on the crystal's structure and ground state.", "The crystal's relaxation began in space group F-43m with 4 atoms in the primitive cell, and didn't keep that symmetry."]}, "run_times": {"this_property": ["r²SCAN single point with independent-particle optics (8 atoms, 720 k-points, 180-point k-mesh for the optics, 124 bands, k·p interpolation between the k-points, spin-polarised): 3.0 min on 4 vCPUs (AMD EPYC)."]}}